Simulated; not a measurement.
{"material": "Al on α-Ga₂O₃(0001)", "family": "contacts to zinc oxide and gallium oxide", "design": {"semiconductor": "alpha-Ga2O3", "face": "(0001)", "contact": "Al"}, "name": "Al on α-Ga₂O₃(0001)", "semiconductor": "alpha-Ga2O3", "semiconductor_face": "(0001)", "contact": "Al", "contact_structure": "fcc", "contact_space_group": "Fm-3m", "spin": "none, so any magnetic order is left out", "terminating_element": null, "segregated_element": null, "method": "Periodic cells of alternating semiconductor and contact, each with two interfaces and its own orientation of the contact, which takes the strain. The learned potential PET-MAD chose each cell's endings and arrangement. Our DFT code then relaxed all but the semiconductor's middle in r²SCAN (PAW, 480 eV). A barrier joins r²SCAN's Fermi level to the bulk's HSE06 band edges through the electrostatic potential in that middle, with spin–orbit coupling in the valence edge. It and the interface energy are means of the cell's two interfaces. The interface energy is against the bulk semiconductor and the strained contact, whose strain energy is the learned potential's, at the chemical potentials given, which are in the middle of any range that is left free, and against the pure element for any added atoms. That with no reservoir has each cell at the potentials that favour it least, of those that the two crystals allow. A relaxation has settled once its forces are under 0.12 eV/Å and the next step promises under 0.03 eV, or once they are under 0.35 eV/Å and two steps have gained under 0.03 eV.", "check_against_measurements": {"summary": "This method failed its comparison with measurements on such contacts. Against published electron barriers of 28 contacts on ZnO and β-Ga₂O₃, it was 0.57 eV off (root mean square), and 0.28 eV too low on average. The difference between two contacts was 0.75 eV off, which is worse than the 0.25 eV of predicting none, as it makes barriers vary with the metal far more than measured ones do. Compounds and interface energies are unchecked. That comparison came before the search was made to favour stoichiometric faces, and a rerun of most of its cases was still worse than predicting none. The calculated gaps of ZnO and β-Ga₂O₃ are only 2.50 and 4.19 eV, against a measured 3.35 (as quoted in Allen's thesis, University of Canterbury, 2008) and 4.88 (as quoted by Mock et al., Physical Review B 96, 245205, 2017), so hole barriers are probably too low. So these values are this method's, and aren't known to be a real contact's.", "properties": {}}, "notes": ["every interface is clean and at 0 K; the search lets the outer 3 to 4 Å of each crystal mix, which for a reactive metal can take up most or all of the contact, as that may be only 11 Å thick", "the search is short and can miss the lowest arrangement, and the barriers have no image lowering or band bending", "the k-mesh is shifted to leave out the zone's centre, so states at a band's very edge aren't sampled; a negative barrier means that the Fermi level lies in the band, and its size is rough", "VASP supplied the band edges' small steps from the k-mesh to the true extrema, and the spin–orbit shift", "in choosing the cells, any more or less O than a stoichiometric face has was priced at whichever end of the semiconductor's range of chemical potentials favours it least"], "caution": "Some of these results are doubtful; see the notes after them.", "electron_barrier_eV": -0.29, "hole_barrier_eV": 4.91, "hse06_band_gap_eV": 4.62, "interface_energy_J_per_m2": -5.5, "interface_energy_with_no_reservoir_J_per_m2": -1.81, "values_are": "means over the cells", "cells_without_a_result": 0, "barrier_standard_error_eV": 0.32, "barrier_standard_error_is": "from the difference between a cell's two interfaces", "chemical_potentials_against_the_elements_eV": {"Ga": -2.59, "O": -1.72, "Al": 0.0}, "cells": [{"contact_face": "(111)", "contact_strains_percent": [1.9, 1.9], "area_angstrom2": 43.0, "formula": "Al32Ga37O67", "electron_barrier_eV": -0.29, "hole_barrier_eV": 4.91, "interface_energy_J_per_m2": -5.5, "rough_electron_barriers_at_the_semiconductors_upper_and_lower_faces_from_the_field_in_its_middle_eV": [0.03, -0.61], "k_mesh": [6, 4, 1], "largest_force_eV_per_angstrom": 0.072, "relaxation_settled": true, "thickest_mixed_layer_angstrom": 2.2, "contact_atoms": 32, "contact_atoms_over_3.6_angstrom_from_the_semiconductors": 12, "structure_from_the_learned_potential": {"lattice_angstrom": [[4.984, 0.0, 0.0], [0.0, 8.633, 0.0], [0.579, 3.168, 36.014]], "species": ["Al", "Al", "Al", "Al", "Al", "Al", "O", "Al", "O", "Al", "Al", "O", "O", "O", "O", "Al", "O", "Ga", "Ga", "O", "Ga", "O", "O", "O", "O", "O", "Ga", "Ga", "Ga", "Ga", "O", "O", "O", "O", "O", "O", "Ga", "Ga", "Ga", "Ga", "O", "O", "O", "O", "O", "O", "Ga", "Ga", "Ga", "Ga", "O", "O", "O", "O", "O", "O", "Ga", "Ga", "Ga", "Ga", "O", "O", "O", "O", "O", "O", "Ga", "Ga", "Ga", "Ga", "O", "O", "O", "O", "O", "O", "Ga", "Ga", "Ga", "Ga", "O", "O", "O", "O", "O", "O", "Ga", "Ga", "Ga", "Ga", "O", "O", "O", "O", "O", "O", "Ga", "Ga", "Ga", "Ga", "O", "O", "O", "O", "O", "Ga", "Ga", "O", "Al", "Al", "O", "O", "O", "O", "O", "Al", "Al", "O", "Al", "Al", "Al", "Al", "Al", "Al", "Al", "Al", "Al", "Al", "Al", "Al", "Al", "Al", "Al", "Al", "Al", "Al"], "cartesian_positions_angstrom": [[2.716, 0.11, -14.948], [0.169, 4.53, -15.006], [0.138, 1.685, -14.833], [2.645, 5.933, -14.777], [2.648, 3.073, -14.714], [0.166, 7.252, -14.425], [2.727, 4.544, -13.504], [1.571, 0.236, -12.619], [0.434, 7.474, -12.515], [0.013, 2.838, -12.398], [2.48, 4.563, -11.744], [3.066, 0.194, -11.624], [0.916, 1.518, -11.562], [0.82, 4.103, -11.384], [3.491, 3.085, -11.332], [4.143, 7.46, -11.332], [2.929, 6.177, -11.217], [2.55, 1.579, -10.386], [0.025, 3.269, -9.719], [4.298, 7.479, -9.513], [2.456, 7.039, -9.443], [1.749, 0.128, -9.137], [4.064, 1.636, -9.127], [1.734, 2.797, -9.045], [4.125, 4.62, -8.899], [1.491, 5.664, -8.87], [0.003, 0.136, -8.256], [2.513, 4.305, -8.022], [0.048, 5.71, -7.546], [2.49, 1.469, -7.552], [3.462, 8.618, -6.905], [0.748, 7.359, -6.863], [0.744, 1.334, -6.823], [3.282, 5.696, -6.736], [3.254, 2.994, -6.728], [0.991, 4.284, -6.695], [-0.004, 2.862, -5.867], [2.487, 7.218, -5.905], [4.988, -0.02, -5.353], [2.481, 4.325, -5.237], [1.746, 8.521, -4.568], [4.218, 1.543, -4.549], [1.509, 2.864, -4.497], [4.225, 4.188, -4.501], [1.72, 5.906, -4.518], [4.011, 7.201, -4.531], [2.492, 1.439, -3.657], [0.0, 5.755, -3.657], [0.0, 2.878, -3.064], [2.492, 7.194, -3.064], [0.757, 4.445, -2.24], [3.249, 2.75, -2.24], [0.979, 1.439, -2.24], [3.249, 0.128, -2.24], [0.757, 7.066, -2.24], [3.471, 5.755, -2.24], [2.492, 4.316, -1.417], [0.0, 0.0, -1.417], [2.492, 1.439, -0.823], [0.0, 5.755, -0.823], [4.228, 1.311, 0.0], [1.736, 3.006, 0.0], [4.005, 4.316, 0.0], [1.736, 5.627, 0.0], [4.228, 7.322, 0.0], [1.513, 8.633, 0.0], [0.0, 2.878, 0.823], [2.492, 7.194, 0.823], [2.492, 4.316, 1.417], [4.984, 8.633, 1.417], [3.249, 5.884, 2.24], [0.757, 4.188, 2.24], [3.471, 2.878, 2.24], [0.757, 1.567, 2.24], [3.249, 8.505, 2.24], [0.979, 7.194, 2.24], [0.0, 5.755, 3.064], [2.492, 1.439, 3.064], [0.0, 2.878, 3.657], [2.492, 7.194, 3.657], [1.724, 2.768, 4.532], [4.235, 4.452, 4.527], [1.526, 5.759, 4.54], [4.224, 7.055, 4.532], [1.731, 0.122, 4.491], [3.998, 1.449, 4.5], [2.503, 4.324, 5.296], [4.982, 8.637, 5.284], [-0.019, 5.756, 5.905], [2.498, 1.443, 5.863], [0.771, 1.278, 6.702], [3.444, 8.633, 6.723], [3.262, 3.025, 6.77], [0.758, 7.257, 6.825], [0.864, 4.36, 6.873], [3.234, 5.627, 6.892], [0.011, 2.776, 7.611], [2.481, 7.256, 7.669], [4.952, 8.625, 8.093], [2.438, 4.291, 8.102], [1.468, 2.906, 8.884], [4.209, 1.527, 8.917], [3.94, 7.267, 8.983], [1.608, 8.465, 9.027], [1.753, 5.738, 9.281], [2.437, 1.41, 9.338], [4.885, 5.804, 9.401], [3.949, 4.217, 9.47], [2.008, 6.171, 11.059], [3.628, 3.502, 11.111], [2.597, 2.041, 11.123], [0.254, 6.307, 11.226], [2.669, 4.766, 11.925], [2.721, 7.485, 12.014], [0.042, 3.229, 12.135], [1.22, 1.907, 12.19], [4.472, 7.544, 12.168], [0.219, 0.476, 12.305], [2.534, 4.789, 13.846], [4.955, 3.472, 14.063], [2.481, 7.624, 14.023], [-0.004, 0.508, 14.29], [0.068, 6.218, 14.442], [2.543, 1.98, 14.475], [3.256, 3.426, 16.64], [0.745, 1.967, 16.552], [3.21, 6.247, 16.519], [0.764, 4.799, 16.635], [3.239, 0.456, 16.63], [0.766, 7.711, 16.618], [2.364, 4.796, 18.928], [-0.08, 3.347, 18.906], [2.406, 7.667, 18.92], [-0.155, 6.222, 18.853], [2.339, 1.943, 18.877], [-0.138, 0.533, 18.883]]}, "structure_relaxed_in_r2scan": {"lattice_angstrom": [[4.984, 0.0, 0.0], [0.0, 8.633, 0.0], [0.66, 3.159, 36.119]], "species": ["Al", "Al", "Al", "Al", "Al", "Al", "O", "Al", "O", "Al", "Al", "O", "O", "O", "O", "Al", "O", "Ga", "Ga", "O", "Ga", "O", "O", "O", "O", "O", "Ga", "Ga", "Ga", "Ga", "O", "O", "O", "O", "O", "O", "Ga", "Ga", "Ga", "Ga", "O", "O", "O", "O", "O", "O", "Ga", "Ga", "Ga", "Ga", "O", "O", "O", "O", "O", "O", "Ga", "Ga", "Ga", "Ga", "O", "O", "O", "O", "O", "O", "Ga", "Ga", "Ga", "Ga", "O", "O", "O", "O", "O", "O", "Ga", "Ga", "Ga", "Ga", "O", "O", "O", "O", "O", "O", "Ga", "Ga", "Ga", "Ga", "O", "O", "O", "O", "O", "O", "Ga", "Ga", "Ga", "Ga", "O", "O", "O", "O", "O", "Ga", "Ga", "O", "Al", "Al", "O", "O", "O", "O", "O", "Al", "Al", "O", "Al", "Al", "Al", "Al", "Al", "Al", "Al", "Al", "Al", "Al", "Al", "Al", "Al", "Al", "Al", "Al", "Al", "Al"], "cartesian_positions_angstrom": [[2.754, 0.12, -14.919], [0.242, 4.56, -15.066], [0.154, 1.712, -14.805], [2.696, 5.953, -14.776], [2.67, 3.081, -14.715], [0.173, 7.285, -14.44], [2.816, 4.559, -13.512], [1.558, 0.27, -12.641], [0.445, 7.486, -12.49], [0.048, 2.812, -12.443], [2.504, 4.558, -11.776], [3.016, 0.157, -11.555], [0.905, 1.512, -11.486], [0.851, 4.085, -11.402], [3.526, 3.087, -11.292], [4.144, 7.453, -11.34], [2.941, 6.155, -11.185], [2.542, 1.591, -10.39], [0.016, 3.265, -9.782], [4.289, 7.476, -9.496], [2.432, 7.057, -9.505], [1.749, 0.136, -9.077], [4.036, 1.638, -9.079], [1.716, 2.804, -9.025], [4.151, 4.588, -8.863], [1.513, 5.693, -8.821], [-0.01, 0.139, -8.268], [2.514, 4.298, -8.037], [0.049, 5.706, -7.552], [2.49, 1.463, -7.571], [3.468, 8.626, -6.857], [0.736, 7.347, -6.811], [0.748, 1.327, -6.795], [3.29, 5.675, -6.696], [3.24, 2.991, -6.701], [0.993, 4.289, -6.668], [-0.005, 2.86, -5.879], [2.484, 7.213, -5.914], [4.984, -0.02, -5.364], [2.484, 4.323, -5.254], [1.74, 8.514, -4.535], [4.226, 1.545, -4.518], [1.507, 2.868, -4.471], [4.222, 4.181, -4.471], [1.727, 5.9, -4.487], [4.007, 7.206, -4.498], [2.492, 1.439, -3.657], [0.0, 5.755, -3.657], [0.0, 2.878, -3.064], [2.492, 7.194, -3.064], [0.757, 4.445, -2.24], [3.249, 2.75, -2.24], [0.979, 1.439, -2.24], [3.249, 0.128, -2.24], [0.757, 7.066, -2.24], [3.471, 5.755, -2.24], [2.492, 4.316, -1.417], [0.0, 0.0, -1.417], [2.492, 1.439, -0.823], [0.0, 5.755, -0.823], [4.228, 1.311, 0.0], [1.736, 3.006, 0.0], [4.005, 4.316, 0.0], [1.736, 5.627, 0.0], [4.228, 7.322, 0.0], [1.513, 8.633, 0.0], [0.0, 2.878, 0.823], [2.492, 7.194, 0.823], [2.492, 4.316, 1.417], [4.984, 8.633, 1.417], [3.249, 5.884, 2.24], [0.757, 4.188, 2.24], [3.471, 2.878, 2.24], [0.757, 1.567, 2.24], [3.249, 8.505, 2.24], [0.979, 7.194, 2.24], [0.0, 5.755, 3.064], [2.492, 1.439, 3.064], [0.0, 2.878, 3.657], [2.492, 7.194, 3.657], [1.729, 2.769, 4.505], [4.222, 4.447, 4.495], [1.512, 5.745, 4.491], [4.22, 7.046, 4.488], [1.722, 0.129, 4.446], [3.991, 1.444, 4.462], [2.49, 4.327, 5.317], [4.977, 8.628, 5.269], [-0.036, 5.738, 5.909], [2.488, 1.444, 5.879], [0.739, 1.282, 6.644], [3.434, 8.61, 6.65], [3.259, 3.017, 6.75], [0.766, 7.271, 6.709], [0.859, 4.329, 6.832], [3.186, 5.588, 6.803], [-0.006, 2.754, 7.626], [2.458, 7.233, 7.628], [4.936, 8.607, 8.053], [2.412, 4.278, 8.13], [1.467, 2.846, 8.838], [4.172, 1.48, 8.88], [3.97, 7.186, 8.798], [1.607, 8.47, 8.91], [1.708, 5.742, 9.216], [2.428, 1.365, 9.433], [4.844, 5.801, 9.505], [3.925, 4.197, 9.481], [2.009, 6.273, 11.004], [3.586, 3.547, 11.175], [2.534, 2.1, 11.143], [0.271, 6.395, 11.231], [2.651, 4.872, 11.899], [2.837, 7.684, 11.45], [0.012, 3.231, 12.155], [1.218, 1.924, 12.315], [4.365, 7.589, 12.211], [0.235, 0.472, 12.478], [2.525, 4.924, 13.822], [4.912, 3.533, 14.106], [2.549, 7.663, 14.558], [-0.011, 0.537, 14.394], [0.044, 6.221, 14.494], [2.507, 2.135, 14.582], [3.336, 3.392, 16.804], [0.784, 1.934, 16.707], [3.281, 6.177, 16.732], [0.82, 4.752, 16.702], [3.305, 0.508, 16.778], [0.791, 7.677, 16.73], [2.478, 4.776, 19.031], [0.033, 3.338, 19.016], [2.544, 7.662, 18.983], [-0.039, 6.197, 18.971], [2.435, 1.915, 19.009], [-0.05, 0.524, 18.974]]}}], "notes_on_the_results": {"notes": ["in cell 1 one or more of the contact's atoms have at least four O neighbours, as in their oxide, which the mixed layer's thickness can miss; the barrier is that of this reacted interface", "in cell 1 the two interfaces together hold much more O than the semiconductor's formula gives, as the search could add and remove atoms; a real contact with less O to draw on could have another barrier", "at electron barriers under 0.27 eV the Fermi level is inside r²SCAN's own conduction band, whose electrons may hold the barrier up", "in its cell the two crystals have mixed, so the interface isn't abrupt: the barrier there is that of the mixed layer found, and not of the contact's own crystal and face, and the interface energy includes the heat of that reaction, as far as this thin cell and short search let it go", "the search could add or remove atoms at the chemical potentials given, as if from a reservoir, and the interface energy includes what that gained; had the two crystals been their only source, with pure elements left over, the same cells would give −1.81 J/m², or less if those elements reacted in turn"]}, "run_times": ["structure search with the learned potential PET-MAD (136 atoms): 758 s on 16 vCPUs (AMD EPYC).", "r²SCAN relaxation in our DFT code (136 atoms): 163 s on 16 vCPUs (AMD EPYC).", "r²SCAN single point in our DFT code (136 atoms): 454 s on 16 vCPUs (AMD EPYC)."]}